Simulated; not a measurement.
{"formula": "SrNiSb", "space_group": "P6_3/mmc", "property": "magnetic moments under pressure", "method": {"name": "r²SCAN+rVV10, from cells of slightly less and more volume with the shape and atoms relaxed, at 0 K", "program": "dft", "known_error": "In our tests of r²SCAN on three strongly magnetic metals, the net moment's fall with pressure was within 12% of the measured one in two of them, but three times too small in YFe₂, and in 29 crystals whose d ln m/d ln V was 1 or more, another meta-GGA found no magnetic order in half, and typically differed by a factor of two in the rest."}, "notes": ["The values leave out spin–orbit coupling."], "caution": "The crystal's structure or ground state is in some doubt; see the notes after the results.", "structure": {"cell": {"a": 4.322, "c": 9.255}, "sites": [["Sr", "2a", 0, 0, 0], ["Ni", "2c", "1/3", "2/3", 0.25], ["Sb", "2d", "1/3", "2/3", 0.75]], "relaxed_in": "r²SCAN+rVV10", "starting_structure": "a calculated one from the Alexandria database"}, "values": {"log_moment_slope_with_log_volume": -0.21, "hydrostatic_bulk_modulus_GPa": 61.0}, "ground_state": {"method": "r²SCAN+rVV10", "program": "dft", "energy_above_hull_meV_per_atom": 71, "magnetic_order": "ferromagnetic", "kind_of_order_is_decided_in_this_method": false}, "notes_on_the_results": {"notes": ["With 2% less and more volume (steps of 0.02 in ln V), and the shape and atoms relaxed, in the same magnetic order, the pressure changes by +1.27 and −1.17 GPa, which is a bulk modulus of 61.0 GPa. Each 1% of volume changes a by 0.22% and c by 0.55%.", "The integral of the spin density's size, which is 0.12 μB per atom, changes by +0.48% when squeezed and by −0.36% when stretched, so d ln m/d ln V is −0.21. The net moment changes by +0.002 and −0.001 μB per formula unit.", "The remaining notes are on the crystal's structure and ground state.", "The magnetic order is undecided, since a rougher run with opposed spins, which are slight within the atomic spheres, ended near or below parallel spins and wasn't followed up. DFT often gives a metal weak moments that the real one lacks, so this one's may not be real."]}, "run_times": {"this_property": ["r²SCAN+rVV10 relaxation in a fixed cell, 5 runs (6 atoms, 864 k-points, spin-polarised, 1 step): 11 to 15 s each on 16 vCPUs (AMD EPYC), summing to 68 s."]}}